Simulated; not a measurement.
{"formula": "C10H8N2O4Zn", "space_group": "P-1", "property": "effective masses", "method": {"name": "r²SCAN+rVV10 without spin–orbit coupling or phonons, as the bare bands' conductivity masses, averaged over each edge's carriers at 300 K", "program": "The DFT code and BoltzTraP2 26.3.1"}, "notes": ["A carrier's mass is the harmonic mean over directions.", "The distance to the next band is the least at one k-point, among the states within 0.1 eV of the edge.", "The remaining notes are on the crystal's structure and ground state.", "The gap in r²SCAN+rVV10 is typically 20 to 30% too narrow, by our tests."], "caution": "Some of these results are doubtful; see the notes after them.", "values": {"electron_mass_mₑ": 6.1, "electron_masses_by_direction_mₑ": {"at 3° from b": 2.9, "normal to the ab plane": 9.0, "at 5° from a": 37}, "electron_density_of_states_mass_mₑ": 7.6, "effective_density_of_conduction_states_at_300_K_per_cm3": 5.2e+20, "conduction_bottom_at": "Γ", "distance_to_the_next_conduction_band_eV": 0.1, "hole_mass_mₑ": 8.2, "hole_masses_by_direction_mₑ": {"at 22° from [110]": 4.7, "at 5° from [1−10]": 9.8, "at 5° from the normal to the ab plane": 19}, "hole_density_of_states_mass_mₑ": 9.3, "effective_density_of_valence_states_at_300_K_per_cm3": 7.1e+20, "valence_top_at": "Γ", "distance_to_the_next_valence_band_eV": 0.03}, "structure": {"cell": {"a": 6.223, "b": 8.763, "c": 9.093, "alpha": 84.22, "beta": 78.48, "gamma": 82.01}, "sites": [["N", "2i", 0.0161, 0.4024, 0.269], ["N", "2i", 0.4757, 0.7549, 0.1152], ["H", "2i", 0.0217, 0.1881, 0.6536], ["H", "2i", 0.1012, 0.0688, 0.1347], ["H", "2i", 0.2178, 0.2799, 0.8262], ["H", "2i", 0.2884, 0.8232, 0.4765], ["H", "2i", 0.2658, 0.0139, 0.7284], ["H", "2i", 0.3333, 0.3398, 0.5286], ["H", "2i", 0.3136, 0.476, 0.2744], ["H", "2i", 0.3913, 0.16, 0.2502], ["Zn", "2i", 0.2459, 0.5782, 0.9602], ["C", "2i", 0.0206, 0.2492, 0.5442], ["C", "2i", 0.1635, 0.6773, 0.6684], ["C", "2i", 0.1537, 0.7572, 0.5268], ["C", "2i", 0.1931, 0.334, 0.4766], ["C", "2i", 0.1863, 0.4102, 0.3378], ["C", "2i", 0.2503, 0.9948, 0.1521], ["C", "2i", 0.2781, 0.8457, 0.1001], ["C", "2i", 0.3657, 0.1982, 0.8244], ["C", "2i", 0.3951, 0.0534, 0.773], ["C", "2i", 0.4107, 0.0442, 0.2139], ["O", "2i", 0.0098, 0.4771, 0.1336], ["O", "2i", 0.1403, 0.7897, 0.0422], ["O", "2i", 0.3172, 0.6721, 0.7419], ["O", "2i", 0.4934, 0.3849, 0.9394]], "relaxed_in": "r²SCAN+rVV10", "starting_structure": "a measured one from the Crystallography Open Database"}, "ground_state": {"method": "r²SCAN+rVV10", "program": "dft", "energy_above_hull_meV_per_atom": 327, "magnetic_order": "none"}, "notes_on_the_results": {"notes": ["The remaining notes are on the crystal's structure and ground state.", "Its volume ends 8% smaller than in the measured structure from which it began. The calculation leaves out thermal and zero-point expansion."], "on_the_method": {"known_error": "We have no test on bands as narrow as its electrons' and holes', whose masses depend strongly on the functional, and whose real carriers often hop as small polarons."}}, "run_times": {"this_property": ["r²SCAN+rVV10 single point with band energies, 6 runs (50 atoms, 24 k-points): from 16 s (bands at 1 k-point) to 58 s (bands at 320 k-points) on 16 vCPUs, summing to 3.5 min.", "BoltzTraP2, band interpolation and Boltzmann transport (50 atoms, 7 bands, 445 irreducible k-points): 4 s on 4 vCPUs (Intel Xeon).", "Together these used 57 vCPU-minutes."]}}